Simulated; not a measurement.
{"formula": "Ba2ZnSn3", "space_group": "Fmmm", "property": "electric field gradients and quadrupole couplings", "method": {"name": "r²SCAN", "program": "dft", "known_error": "In our tests on 74 crystals, 83 quadrupole couplings of various elements lay typically 10% from the measured ones, and within 25% four times in five, though small ones can be far off."}, "notes": ["The gradients are for atoms at rest. Vzz is the tensor's principal value of largest size. A coupling is the size of eQVzz/h, for the isotope's tabulated quadrupole moment Q (Stone, IAEA, INDC(NDS)-0833, 2021). A site's number counts its element's sites in the structure's order.", "Spin–orbit coupling is left out, which can move the gradients at and beside Sn. In our tests it moved some heavy elements' by next to nothing, and Bi's in Bi₂Se₃ by over half.", "At Ba1, Ba2, Sn1 and Sn2, a coarser mesh of k-points may change the gradient by up to a quarter, or by 0.04 × 10²¹ V/m² where it is small."], "caution": "Some of these results are doubtful; see the notes after them.", "values": {"sites": {"Ba1": {"Vzz_1e21_V_per_m2": 1.83, "asymmetry": 0.3, "isotope": "137Ba", "quadrupole_coupling_size_MHz": 10.4, "highest_NQR_line_MHz": 5.29}, "Ba2": {"Vzz_1e21_V_per_m2": 2.05, "asymmetry": 0.09, "isotope": "137Ba", "quadrupole_coupling_size_MHz": 11.7, "highest_NQR_line_MHz": 5.85}, "Zn": {"Vzz_1e21_V_per_m2": 3.53, "asymmetry": 0.03, "Vzz_axis": "along b", "isotope": "67Zn", "quadrupole_coupling_size_MHz": 10.4, "highest_NQR_line_MHz": 3.13}, "Sn1": {"Vzz_1e21_V_per_m2": -18.1, "asymmetry": 0.7}, "Sn2": {"Vzz_1e21_V_per_m2": -15.0, "asymmetry": 0.87}}}, "structure": {"cell": {"a": 9.495, "b": 10.308, "c": 16.458}, "sites": [["Ba", "8f", 0.25, 0.25, 0.25], ["Ba", "8h", 0, 0.2378, 0], ["Zn", "8i", 0, 0, 0.3324], ["Sn", "8i", 0, 0, 0.1732], ["Sn", "16n", 0.2348, 0, 0.4131]], "relaxed_in": "r²SCAN", "starting_structure": "a calculated one from the Alexandria database"}, "ground_state": {"method": "r²SCAN", "program": "dft", "energy_above_hull_meV_per_atom": 27, "magnetic_order": "none"}, "notes_on_the_results": {"notes": ["Where the asymmetry is near 1, Vzz's sign and axis say little."]}, "run_times": {"this_property": ["r²SCAN single point with electric field gradients, 2 runs (12 atoms): 12 s (243 k-points) and 20 s (512 k-points) on 16 vCPUs (AMD EPYC)."]}}